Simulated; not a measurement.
{"formula": "YNi3P2", "space_group": "C2/m", "property": "orbital make-up of the electronic states", "method": {"name": "r²SCAN, with Löwdin's projections of the states", "program": "our DFT code", "known_error": "In our tests on 61 crystals, our DFT code and VASP agreed within 0.05 eV on a centre and 1 point on a share nine times in ten, but another choice of orbitals often changes a share by 10 to 60% of itself, and typically moves a centre by 0.1 eV, or by 0.3 for an early metal's d and 0.7 for a metal's p."}, "notes": ["Our DFT code projects the states on free atoms' orbitals, made orthogonal by Löwdin's method, and our own script averages over energy, so counts and shares are approximate.", "A shell's centre is the mean energy of the middle 80% of its filled states, over all its element's atoms, and its marks are the means around their 10% and 90% points. Its count includes its share of the bonds, so a formally empty shell has one too.", "Energies are from the Fermi level, and states are counted down to −12 eV, or −17 for Y 4d and P 3p. A shell may have gaps between its marks, so its centre is a mean and needn't be a level. Weight in a distant band can pull a mark far out, and the centre too.", "Densities of states are of both spins, and are converged to about 5%, except beside narrow peaks and in dips. Those at the Fermi level are averaged over about 0.1 eV, so beside a steep edge they take in its tail.", "The rest of the states lies in shells that aren't named, such as most elements' outer s, or in no orbital, as between the atoms. Most metals' empty p shells aren't projected on, so their neighbours' counts and shares take in part of that weight.", "The d shell of Y is wide enough to take in part of the neighbours' states, so its weight in the filled states and at the Fermi level can be too high."], "values": {"filled_shells": {"Y 4d": {"electrons_per_atom": 2.3, "centre_eV": -3.3, "lower_mark_eV": null, "upper_mark_eV": -0.5}, "Ni 3d": {"electrons_per_atom": 8.9, "centre_eV": -2.32, "lower_mark_eV": -4.4, "upper_mark_eV": -0.9}, "P 3p": {"electrons_per_atom": 3.8, "centre_eV": -5.16, "lower_mark_eV": -7.3, "upper_mark_eV": -1.8}}, "states_at_the_fermi_level_per_eV_per_atom": 0.67, "mean_states_per_eV_per_atom_in_ranges_from_the_fermi_level": {"−1.5 to 0 eV": 0.82, "−0.3 to 0 eV": 0.64, "0 to 0.3 eV": 0.55, "0 to 1.5 eV": 0.32}, "shares_at_the_fermi_level_percent": {"Ni 3d": 64, "P 3p": 17, "Y 4d": 13, "the rest": 7}, "states_at_the_fermi_level_per_eV_per_atom_of_its_element": {"Y 4d": 0.51, "Ni 3d": 0.85, "P 3p": 0.34}}, "structure": {"cell": {"a": 14.054, "b": 3.72, "c": 6.803, "beta": 114.71}, "sites": [["Y", "4i", 0.1543, 0, 0.0684], ["Ni", "4i", 0.0427, 0, 0.3662], ["Ni", "4i", 0.3169, 0, 0.5655], ["Ni", "4i", 0.4028, 0, 0.3171], ["P", "4i", 0.1877, 0, 0.6744], ["P", "4i", 0.4808, 0, 0.8208]], "relaxed_in": "r²SCAN", "starting_structure": "a calculated one from the Alexandria database"}, "ground_state": {"method": "r²SCAN", "program": "our DFT code", "energy_above_hull_meV_per_atom": 57, "magnetic_order": "none"}, "notes_on_the_results": {"notes": ["Part of Y 4d lies far down, among the s bands, which pull its lower mark down to −9.7 eV, so that isn't given as a value.", "Within 1.5 eV of the Fermi level the density of states, per eV and atom and averaged over about 0.1 eV, is highest (1.42) at the lower end of that range. Within 1.5 eV of the Fermi level it is lowest (0.21) at +1.10 eV.", "The remaining notes are on the crystal's structure and ground state.", "Another structure of this formula, one from Alexandria in space group C2/m too but with its atoms arranged differently, lies 48 meV per atom below the crystal."]}, "run_times": {"this_property": ["Our DFT code, r²SCAN single point with density of states (12 atoms, 600 k-points, 3,564-point k-mesh for the density of states): 43 s on 16 vCPUs (AMD EPYC)."]}}